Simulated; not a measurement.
{"formula": "Ga2Te5", "space_group": "Cmc2_1", "property": "surface energy and band edges", "of": {"face": "(0 0 1)", "terminations": ["Te, with Te at 0.44 Å and Ga at 1.00 Å beneath it as cut", "Te, with Te at 0.39 Å and Ga at 0.96 Å beneath it as cut"]}, "method": {"name": "r²SCAN+rVV10 on a slab", "program": "dft"}, "notes": ["The cut breaks no bond between nearest neighbours.", "The slab's two sides differ, so its energy and stress are their means, and any pair of numbers is in the order of the terminations.", "The slab is bare and stoichiometric. A learned potential (PET-OMat) chose its cut.", "The values leave out spin–orbit coupling.", "The remaining notes are on the crystal's structure and ground state.", "Without spin–orbit coupling, a narrow gap in r²SCAN+rVV10 of a compound of Sb, Te, Hg or Tl can be too wide as well as too narrow."], "caution": "Some of these results are doubtful; see the notes after them.", "structure": {"cell": {"a": 4.163, "b": 16.073, "c": 13.551}, "sites": [["Ga", "4a", 0, 0.0042, 0], ["Ga", "4a", 0, 0.3868, 0.343], ["Te", "4a", 0, 0.014, 0.802], ["Te", "4a", 0, 0.1442, 0.5707], ["Te", "4a", 0, 0.239, 0.2692], ["Te", "4a", 0, 0.3083, 0.9193], ["Te", "4a", 0, 0.3969, 0.5416]], "relaxed_in": "r²SCAN+rVV10", "starting_structure": "a guess, made by putting other elements into another crystal's structure, and relaxing or resizing it with learned potentials", "slab": {"atoms": 28, "thickness_A": 27.1, "surface_cell": {"a": 4.16, "b": 8.3, "gamma": 75.5}}}, "values": {"mean_surface_energy_J_per_m2": null, "ionisation_energy_eV": null, "electron_affinity_eV": null}, "ground_state": {"method": "r²SCAN+rVV10", "program": "dft", "energy_above_hull_meV_per_atom": 8, "magnetic_order": "none"}, "notes_on_the_results": {"notes": ["As cut, the slab has an electric field inside, from a polar cut or from charge that passes between its sides, and it wasn't relaxed. Another termination of this face needn't have one. Such a field tilts a slab's levels, and makes its energy depend on its thickness. So its figures are unreliable, and none is given as a value.", "The remaining notes are on the crystal's structure and ground state.", "The crystal lies 8 meV per atom above another structure of this formula, one from the Materials Project in space group I4/m."], "on_the_method": {"known_error": "None applies, since it gives no value."}}, "run_times": {"this_property": ["The learned potential PET-OMat, first guess at the structure, which DFT may not use (14 atoms): 10 s on 4 vCPUs (AMD EPYC).", "The learned potential PET-OMat, screening and relaxations of candidate slabs (at most 128 atoms, 13 faces): 5.0 min on 16 vCPUs (AMD EPYC).", "r²SCAN+rVV10 single point (28 atoms, 15 k-points, cell with vacuum): 22 s on 16 vCPUs (AMD EPYC).", "r²SCAN+rVV10 single point (14 atoms, 30 k-points): 27 s on 4 vCPUs (AMD EPYC).", "r²SCAN+rVV10 single point with band energies, 2 runs (14 atoms, bands at 1 k-point): 15 s (20 k-points) and 28 s (40 k-points) on 4 vCPUs (AMD EPYC).", "HSE06 single point with band energies (14 atoms, 40 k-points, bands at 5 k-points): 62 s on 32 vCPUs (AMD EPYC).", "Together these used 2.1 vCPU-hours."]}}